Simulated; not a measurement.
{"formula": "Er2RhSi3", "space_group": "P6_3/mmc", "property": "optical response and colour of a metal", "method": {"name": "r²SCAN", "program": "our DFT code", "known_error": "In our tests on 21 metals, its reflectance near 633 nm missed the measured one by 4 percentage points in the median, but by 19 to 28 in copper, TiN and AuAl₂, and in an earlier test by 38 in VN."}, "notes": ["The spectrum is that of independent particles, without local fields or spin–orbit coupling. The free electrons' damping isn't calculated, but taken as 0.1 eV. The transitions between bands are smeared by 0.1 eV, and their lifetimes, which would smooth peaks and dips, are left out.", "A reflectance is a flat surface's at normal incidence, and the colour is that of its mirror reflection in daylight. They and ε are means over polarisations. The film is free-standing and has that mean ε, and the sunlight is AM1.5G. The sphere is far smaller than the wavelength, and a value for a range is a mean over photon energy.", "The 4f electrons of Er are held in the core, so every transition from or to them is missing.", "The lowest plasmon is taken as the first energy at which ε₁ rises through zero with an ε₂ under 2, or under 5 if that zero is sharp. The strongest peak of energy loss can lie far higher. Over 8 eV ε₁ often grazes zero, so the plasmon can be many eV wide, and another zero could have counted. Its energy hasn't been tested against measurement.", "The remaining notes are on the crystal's structure and ground state.", "Er is calculated as trivalent, with its 4f electrons held in the core, so their moment and levels are left out. Its PAW file is pslibrary's, regenerated with an added f projector that was set by agreement with VASP."], "structure": {"cell": {"a": 8.1, "c": 7.794}, "sites": [["Er", "2b", 0, 0, 0.25], ["Er", "6h", 0.4917, 0.9834, 0.25], ["Rh", "4f", "1/3", "2/3", 0.5321], ["Si", "12k", 0.167, 0.334, 0.5005]], "relaxed_in": "r²SCAN", "starting_structure": "a measured one from the Crystallography Open Database"}, "values": {"unscreened_plasma_energy_of_free_electrons_eV": 2.92, "least_unscreened_plasma_energy_over_polarisations_eV": 2.84, "polarisation_of_plasmon_and_onset": "none, as they are those of the mean ε", "lowest_plasmon_eV": 16.74, "interband_onset_eV": null, "reflectance_percent": {"450 nm": 46, "550 nm": 50, "633 nm": 52, "650 nm": 52}, "permittivity_at_633_nm": {"ε1": 4.3, "ε2": 24}, "interband_ε2": {"0.5 eV": 29, "0.75 eV": 28, "1 eV": 26, "1.25 eV": 17, "1.5 eV": 19, "2 eV": 23, "3 eV": 14, "5 eV": 9.8}, "colour_CIELAB": {"L*": 76, "a*": 1, "b*": 4, "C*": 4}, "sunlight_absorbed_by_an_opaque_piece_percent": 48, "daylight_through_a_10_nm_film_percent": 24, "width_of_hyperbolic_range_eV": 0.0, "absorption_of_a_small_sphere_in_water_um2_per_um3": {"400 to 700 nm": 14, "700 to 1350 nm": 5.3}, "mean_interband_ε2_from_800_to_2500_nm": 23}, "ground_state": {"method": "r²SCAN", "program": "our DFT code", "energy_above_hull_meV_per_atom": 0, "magnetic_order_without_4f_moments": "none"}, "notes_on_the_results": {"notes": ["The free electrons' plasma energy is 2.92 eV (2.8 across c and 3.1 along c). The mean ε₁ first rises through zero at 0.64 eV, but with an ε₂ of 30 that is too damped to count as a plasmon. The lowest zero that is sharp, or has little loss, is the plasmon at 16.74 eV.", "Up to 8 eV, the mean ε₂ of the transitions between bands has a local peak of 25 at 1.8 eV. It is already over 1 at 0.3 eV, the lowest energy that is looked at, so no onset is given. A clear window, in which it stays under 1 just above the plasmon, is looked for only where the plasmon lies under 5 eV.", "At 633 nm, by axis, ε is 5.1 + 31i across c and 2.6 + 11i along c. Depending on the polarisation, it reflects 58% across c and 39% along c, a contrast of 19 points.", "The absorption of a small sphere of it in water has no strong, clear peak between 0.5 and 5 eV, but rises to 47 μm² per μm³ by 5 eV. The sphere's plasmon needs ε₁ near −3.5 and a small ε₂.", "From 3.70 eV to 6.20 eV, ε₁ is negative for one polarisation and positive for another, and that is the widest of several such stretches. But to count as hyperbolic it has to be larger in size than ε₂ in both, and no such range is 0.05 eV wide. Within that stretch it comes nearest at 5.14 eV, where ε is −2.1 + 9.8i across c and 1.8 + 8.5i along c."]}, "run_times": {"this_property": ["Our DFT code, r²SCAN single point with independent-particle optics (24 atoms, 162 k-points, 189 empty bands): 51 min on 4 vCPUs (AMD EPYC)."]}}